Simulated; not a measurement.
{"formula": "Ge2TeS2", "space_group": "Cc", "property": "lattice thermal conductivity", "of": {"temperature_K": 600}, "method": {"name": "the phonons' Boltzmann equation with three-phonon, four-phonon and isotope scattering, and wave-like tunnelling between branches, on forces from r²SCAN+rVV10", "program": "The DFT code, phono3py 4.13 and FourPhonon 1.3, with our own scripts for the force constants", "known_error": "In our test of r²SCAN near 300 K on 7 crystals with such strongly damped phonons, it was typically a factor of 1.4 from the measured value, and mostly too low."}, "notes": ["Te and S are ordered here on sites with like surroundings, over which a real sample may mix them at random. The conductivity is the ordered model's. Scattering by disorder is left out, so the disordered alloy's may be several times lower, above all where it mixes unlike masses.", "The conductivity is a mean over directions, for the perfect lattice as it is at 0 K, whether or not that survives to this temperature.", "The force constants were fitted to the forces in 142 randomly displaced supercells, with Born charges found by perturbation theory with r²SCAN.", "The strongest bonds set the cubic forces' share, which says little of a loosely held atom.", "The carriers' medians are weighted by the heat that each mode carries, and that of the free path needn't be the product of the other two. These medians follow whichever modes still carry the heat, so more scattering can raise them.", "Branches are counted from the lowest at each wavevector.", "The phonons' mesh has 990 wavevectors, and a listed mode's share of the heat is that of all its equivalent wavevectors together. The modes nearest Γ also stand for the longer waves that the mesh misses, so their shares, and those of the lowest frequencies, depend on the mesh. The four-phonon rates are sampled at random, so the lifetime and share of a mode that is scattered mostly that way can be far off.", "Tunnelling between branches is in the conductivity, and is left out of the shares of the heat and of the medians.", "The grains' walls are taken to scatter every phonon. The values by axis within one grain have the bulk crystal's tunnelling.", "An element's sites are numbered in the order in which the structure lists them.", "Wavevectors q are in the reciprocal axes of the conventional cell.", "The values leave out spin–orbit coupling.", "The remaining notes are on the crystal's structure and ground state.", "The gap in r²SCAN+rVV10 is typically 20 to 30% too narrow, by our tests."], "caution": "Some of these results are doubtful; see the notes after them.", "structure": {"cell": {"a": 9.668, "b": 14.206, "c": 6.706, "beta": 135.03}, "sites": [["Ge", "4a", 0, 0.0596, 0], ["Ge", "4a", 0.229, 0.2313, 0.1463], ["Te", "4a", 0.3291, 0.4151, -0.0218], ["S", "4a", 0.3203, 0.0742, 0.2941], ["S", "4a", 0.4578, 0.2965, 0.6099]], "relaxed_in": "r²SCAN+rVV10", "starting_structure": "a calculated one from the Alexandria database"}, "values": {"conductivity_W_per_m_K": 0.41, "conductivity_by_axis_W_per_m_K": {"a": 0.42, "b": 0.49, "c": 0.38}, "principal_conductivities_W_per_m_K": [0.33, 0.42, 0.49], "isotopically_pure_conductivity_W_per_m_K": 0.41, "conductivity_in_100_nm_grains_W_per_m_K": 0.38, "conductivity_by_axis_within_one_100_nm_grain_W_per_m_K": {"a": 0.37, "b": 0.46, "c": 0.34}, "frequency_below_which_heat_is_carried_in_100_nm_grains_cm-1": {"50%": 23, "90%": 108}, "percent_of_heat_by_the_lowest_three_branches_in_100_nm_grains": 70, "lattice_thermal_diffusivity_mm2_per_s": 0.33, "isochoric_heat_capacity_MJ_per_m3_K": 1.25, "heat_carriers": {"median_free_path_nm": 5.2, "median_speed_km_per_s": 1.3, "median_lifetime_ps": 3.7, "percent_of_heat_capacity_that_carries_half_the_heat": 1.1}, "frequency_below_which_heat_is_carried_cm-1": {"50%": 21, "90%": 103}, "percent_of_heat_by_frequency_cm-1": {"0 to 20": 48, "20 to 40": 25, "40 to 60": 8, "60 to 80": 5, "80 to 100": 3, "100 to 120": 4, "120 to 140": 2, "over 140": 5}, "percent_of_heat_by_branch": {"1": 24, "2": 26, "3": 23, "4": 3, "5": 3, "6": 2, "7 to 30": 18}, "modes_that_carry_the_most_heat": [{"branch": 3, "at": "q = (7/99, 0, −1/11)", "equivalent_wavevectors": 2, "frequency_cm-1": 11, "speed_km_per_s": 2.5, "lifetime_ps": 32, "percent_of_heat": 3.4}, {"branch": 3, "at": "q = (1/9, 0, 0)", "equivalent_wavevectors": 2, "frequency_cm-1": 12, "speed_km_per_s": 2.1, "lifetime_ps": 22, "percent_of_heat": 2.0}, {"branch": 2, "at": "q = (7/99, 1/5, −1/11)", "equivalent_wavevectors": 4, "frequency_cm-1": 9, "speed_km_per_s": 1.8, "lifetime_ps": 20, "percent_of_heat": 2.0}, {"branch": 3, "at": "q = (2/11, 0, −1/11)", "equivalent_wavevectors": 2, "frequency_cm-1": 14, "speed_km_per_s": 2.2, "lifetime_ps": 18, "percent_of_heat": 1.6}, {"branch": 2, "at": "q = (7/99, 0, −1/11)", "equivalent_wavevectors": 2, "frequency_cm-1": 7, "speed_km_per_s": 1.7, "lifetime_ps": 31, "percent_of_heat": 1.5}, {"branch": 2, "at": "q = (0, 1/5, 0)", "equivalent_wavevectors": 2, "frequency_cm-1": 10, "speed_km_per_s": 1.9, "lifetime_ps": 24, "percent_of_heat": 1.5}, {"branch": 3, "at": "q = (7/99, 1/5, −1/11)", "equivalent_wavevectors": 4, "frequency_cm-1": 17, "speed_km_per_s": 2.6, "lifetime_ps": 7.2, "percent_of_heat": 1.5}, {"branch": 3, "at": "q = (1/9, 1/5, 0)", "equivalent_wavevectors": 4, "frequency_cm-1": 18, "speed_km_per_s": 2.4, "lifetime_ps": 7.6, "percent_of_heat": 1.4}], "heat_capacity_weighted_anharmonic_linewidth_percent_of_frequency": 7.7, "that_linewidth_without_four_phonon_scattering_percent": 4.2, "cubic_forces_at_classical_thermal_displacements_percent_of_harmonic": 25, "four_phonon_percent_of_heat_carrying_phonons_scattering": 34, "tunnelling_percent_of_conductivity": 38}, "ground_state": {"method": "r²SCAN+rVV10", "program": "dft", "energy_above_hull_meV_per_atom": 159, "magnetic_order": "none"}, "notes_on_the_results": {"notes": ["The direction of the lowest principal value lies 5° from the normal to a and b.", "The conductivity would be 35% higher without four-phonon scattering, and unchanged in the relaxation-time approximation.", "Our own correction for the longest sound waves, which phono3py's mesh samples poorly, gives 7% of the conductivity.", "Tunnelling isn't calculated again for the mean values without four-phonon scattering, with one isotope of each element and in grains, but is held at 0.16 W/(m K).", "By the fitted force constants, the lowest optical mode at Γ is 39 cm⁻¹, with 50% of its kinetic energy on Ge (45% on Ge2), 27% on Te and 23% on S (14% on S2); and the lowest mode of the waves that double the cell, at q = (1/2, 1/2, 1/2), is 14 cm⁻¹, with 48% of its kinetic energy on Ge (33% on Ge2 and 15% on Ge1), 30% on Te and 23% on S (12% on S2 and 11% on S1). Under 40 cm⁻¹ the fit can be off by tens of cm⁻¹, and can hide a weak instability.", "At 600 K its phonons are strongly damped. Heat then also shifts their frequencies, which is left out, and can change the value by a third or more.", "A separate calculation of its harmonic spectrum, by frozen waves, found no imaginary mode at its own wavevectors."]}, "run_times": {"this_property": ["Drawing of randomly displaced supercells: 1 s on 4 vCPUs (AMD EPYC).", "r²SCAN+rVV10 single point, 130 runs: from 8 s (40 atoms, 4 k-points) to 66 s (50 atoms, 6 k-points) on 16 vCPUs, summing to 35 min.", "r²SCAN+rVV10 single point, 16 runs (30 atoms, 6 k-points): 23 to 61 s each on 4 vCPUs (AMD EPYC), summing to 11 min.", "r²SCAN DFPT permittivity and Born charges with their ground state (10 atoms, 48 k-points, further k-points of its own for the field's response): 26 s on 16 vCPUs (AMD EPYC).", "phono3py and FourPhonon, phonon Boltzmann transport with three-phonon scattering and randomly sampled four-phonon processes, after a fit of force constants to given forces (10 atoms, 990 three-phonon q-points): 5.3 min on 16 vCPUs (Intel Xeon).", "Together these used 12 vCPU-hours."]}}